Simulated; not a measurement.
{"formula": "Mn5CuAl6", "space_group": "Cmmm", "property": "Bader charges", "method": {"name": "r²SCAN, with Bader's analysis of the density", "program": "our DFT code", "known_error": "In our tests on over 100 crystals, our DFT code's and VASP's mean charges of an element differed by 0.01 e in the median, and by about 0.3 e at most, in perchlorates, where our DFT code's match a calculation with all the electrons."}, "notes": ["Sites are numbered by element in the order of the structure's list, and are given only where an element's atoms differ by 0.05 e or more.", "A Bader charge is not an oxidation state: in a salt it's usually smaller, and in an alloy it also counts how the atoms share the space.", "Our own script averages the atoms' charges, and gives any maximum of the density on a bond between two like atoms of a non-metal or metalloid to those atoms.", "Electrons between the atoms, as in an electride, count as an atom's unless the density has a maximum there.", "The remaining notes are on the crystal's structure and ground state.", "r²SCAN can give a metal moments that are too large, or that the real one lacks, and can choose the wrong order.", "r²SCAN's large moments on Mn made several metals' volumes over 5% too large in our tests."], "caution": "The crystal's structure or ground state is in some doubt; see the notes after the results.", "structure": {"cell": {"a": 3.929, "b": 11.85, "c": 7.086}, "sites": [["Mn", "2a", 0, 0, 0], ["Mn", "4i", 0, 0.3346, 0], ["Mn", "4j", 0, 0.3316, 0.5], ["Cu", "2d", 0, 0, 0.5], ["Al", "4l", 0, 0.5, 0.2537], ["Al", "8n", 0, 0.167, 0.2504]], "relaxed_in": "r²SCAN", "starting_structure": "a calculated one from the Alexandria database"}, "values": {"mean_charges_e": {"Mn": -0.51, "Cu": -1.12, "Al": 0.61}, "charges_of_unlike_sites_e": {"Mn1": -0.47, "Mn2": -0.5, "Mn3": -0.54, "Al1": 0.55, "Al2": 0.64}, "mean_basin_volumes_Å3": {"Mn": 15.7, "Cu": 17.0, "Al": 11.6}}, "ground_state": {"method": "r²SCAN", "program": "our DFT code", "energy_above_hull_meV_per_atom": 11, "magnetic_order": "ferrimagnetic"}, "notes_on_the_results": {"notes": ["The remaining notes are on the crystal's structure and ground state.", "The crystal's relaxation moved far from the starting structure."]}, "run_times": {"this_property": ["Our DFT code, r²SCAN single point with Bader charges (12 atoms, 540 k-points, spin-polarised): 47 s on 16 vCPUs (AMD EPYC)."]}}